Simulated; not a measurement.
{"material": "amorphous Si₀.₉Nd₀.₁O₁.₉₅ on GaN", "family": "amorphous insulators on GaN and silicon carbide", "design": {"channel": "GaN", "host": "Si", "guest": "Nd", "share": 0.1, "nitrogen": 0}, "what": "one cell of amorphous Si₀.₉Nd₀.₁O₁.₉₅", "formula": "Nd4O76Si35", "method": "Quenched from the melt with the learned potential PET-MAD, which also gave the vibrations, and relaxed with its cell in r²SCAN (our DFT code). The gap with vibrations is from one snapshot, so its difference from the gap at rest is noisy. A gap is at Γ. It passes over one filled level for every 20 anions, and up to as many empty ones that are spread over fewer than ten atoms. The optical permittivity is from r²SCAN in VASP.", "check_against_measurements": {"summary": "Barriers for holes were compared with 18 photoemission values from three groups, mostly of simple oxides on GaN. A change of insulator within one group's values was 0.63 eV off, against 1.03 eV for predicting no change, but among the metal oxides alone it was hardly better than predicting no change. Barriers for electrons failed the same check (1.6 eV off, no better than no change), and oxynitrides, the interface's own dipole and the other properties are unchecked.", "properties": {"barrier for holes": {"bar": "missed, with an error in a change of 0.63 eV, where 0.5 was allowed and predicting no change gives 1.03", "least_change_taken_as_resolved": "0.65 eV"}}, "failed": {"barrier for electrons": "an error in a change of 1.63 eV, against a bar of 0.50 and 1.60 for predicting no change"}}, "known_limit": "Against 12 measured cases on GaN and SiC, ten of this method's conduction edges were within about 0.8 eV, as often high as low. MgO's was about 3 eV too low, and that of an oxide of Al and Ti 1.5 eV too high. So a change in the barrier for electrons between insulators was no better than predicting none. Where our DFT code holds a lanthanide's 4f shell in the core, it uses pslibrary's PAW files with an added f projector. That projector was set by agreement with VASP, so a repeat in VASP isn't wholly independent.", "caveats": ["The learned potential treated Nd as La. DFT has Nd with its 4f shell in the core, so the edges leave out any 4f levels.", "By our own rule, a cell is partly crystallised if its cations' strongest Bragg peak is over half a perfect crystal's. Glassy ones have 0.15 to 0.4 of it, and some lie between.", "The hybrid's gaps of these glasses can miss those of real films by about 2 eV either way. Silica's is 9.9 eV against a measured 8.9 (Afanas'ev and Stesmans, 2000), and MgO's barriers on GaN are 2.3 eV for holes and 0.1 for electrons, against a measured 1.2 and 2.8 (Supardan and colleagues, 2019)."], "quench_ps": 13.8, "partly_crystallised": false, "density_g_cm3": 2.617, "optical_permittivity_zz": 2.245, "gap_ev": {"r2scan": 5.094, "hse06": 6.135, "dielectric_dependent_pbe0": 8.808, "dielectric_dependent_pbe0_with_vibrations": 8.693}, "cations": {"Nd": {"anions_around": 5.75, "median_bond_angstrom": 2.428}, "Si": {"anions_around": 4.0, "median_bond_angstrom": 1.617}}, "largest_force_left_ev_angstrom": 0.033, "structure_from_learned_potential": {"lattice_angstrom": [[12.123, 0.0, 0.0], [0.0, 12.123, 0.0], [0.0, 0.0, 12.123]], "sites_fractional": [["O", 0.5784, 0.3146, 0.0997], ["O", 0.1568, 0.434, 0.9097], ["O", 0.9069, 0.7479, 0.8605], ["O", 0.0551, 0.4927, 0.1846], ["Si", 0.2708, 0.4673, 0.3471], ["O", 0.5033, 0.4251, 0.5963], ["O", 0.2837, 0.8076, 0.8942], ["Si", 0.759, 0.1289, 0.3134], ["Si", 0.8246, 0.3516, 0.9615], ["Si", 0.148, 0.5776, 0.5311], ["O", 0.1923, 0.0904, 0.7375], ["Si", 0.7582, 0.0381, 0.7459], ["Si", 0.0383, 0.9962, 0.0535], ["O", 0.4767, 0.8658, 0.7988], ["Si", 0.8333, 0.8386, 0.6274], ["O", 0.8866, 0.6675, 0.1976], ["Si", 0.7175, 0.4838, 0.783], ["Si", 0.6349, 0.5279, 0.332], ["Si", 0.0827, 0.3359, 0.9575], ["Si", 0.0111, 0.7643, 0.4767], ["O", 0.9561, 0.7976, 0.5929], ["O", 0.6216, 0.4246, 0.4132], ["O", 0.8082, 0.228, 0.0114], ["O", 0.0846, 0.0197, 0.5541], ["Si", 0.078, 0.9933, 0.4235], ["Si", 0.203, 0.5559, 0.9298], ["O", 0.3231, 0.5855, 0.3079], ["O", 0.7591, 0.7858, 0.3236], ["O", 0.7582, 0.5738, 0.362], ["O", 0.3044, 0.1306, 0.9058], ["O", 0.3895, 0.6888, 0.7319], ["Nd", 0.88, 0.4738, 0.5326], ["O", 0.7636, 0.125, 0.6482], ["O", 0.1659, 0.4989, 0.4227], ["O", 0.1207, 0.6398, 0.9911], ["O", 0.1128, 0.0209, 0.9393], ["Si", 0.3111, 0.5829, 0.7185], ["Si", 0.3954, 0.7658, 0.8427], ["O", 0.168, 0.8782, 0.7001], ["O", 0.4155, 0.9946, 0.3674], ["O", 0.3114, 0.1746, 0.419], ["O", 0.7514, 0.9969, 0.3285], ["O", 0.0225, 0.8732, 0.3989], ["O", 0.4138, 0.7882, 0.3012], ["Si", 0.8041, 0.0959, 0.9963], ["O", 0.1294, 0.705, 0.4852], ["O", 0.2036, 0.9882, 0.3782], ["O", 0.5375, 0.6178, 0.3451], ["O", 0.7731, 0.1779, 0.4348], ["O", 0.5514, 0.9516, 0.97], ["O", 0.4704, 0.6977, 0.9333], ["Si", 0.1822, 0.9929, 0.6426], ["Si", 0.6272, 0.4375, 0.0864], ["O", 0.8961, 0.2921, 0.5693], ["O", 0.6478, 0.1793, 0.2596], ["O", 0.3718, 0.4706, 0.7569], ["O", 0.0104, 0.0893, 0.3655], ["O", 0.3021, 0.0164, 0.5704], ["O", 0.7696, 0.74, 0.6883], ["O", 0.4639, 0.2708, 0.7483], ["Nd", 0.095, 0.8022, 0.8642], ["Si", 0.4029, 0.2658, 0.3858], ["O", 0.9296, 0.6773, 0.4124], ["Nd", 0.4157, 0.1004, 0.7677], ["O", 0.6303, 0.9933, 0.7645], ["O", 0.7821, 0.3772, 0.8379], ["O", 0.7514, 0.4321, 0.0398], ["O", 0.0384, 0.2797, 0.2654], ["O", 0.0412, 0.5398, 0.5956], ["O", 0.2092, 0.6054, 0.8039], ["O", 0.1275, 0.3078, 0.0789], ["O", 0.5065, 0.2478, 0.4684], ["O", 0.23, 0.3888, 0.2484], ["Si", 0.4307, 0.6582, 0.2742], ["Si", 0.7863, 0.2227, 0.5601], ["Si", 0.4827, 0.4012, 0.7274], ["Si", 0.9958, 0.1544, 0.2498], ["O", 0.5077, 0.1158, 0.1044], ["O", 0.4431, 0.2529, 0.2598], ["Si", 0.4898, 0.8978, 0.3125], ["Si", 0.7178, 0.8881, 0.3957], ["O", 0.7394, 0.5976, 0.8523], ["Si", 0.5944, 0.8964, 0.855], ["O", 0.6812, 0.304, 0.5808], ["Si", 0.5806, 0.0055, 0.0882], ["O", 0.059, 0.8672, 0.0721], ["O", 0.7695, 0.8822, 0.5181], ["O", 0.1, 0.2278, 0.881], ["Si", 0.1075, 0.3727, 0.1943], ["Si", 0.5772, 0.3514, 0.5157], ["O", 0.7613, 0.5036, 0.6607], ["Si", 0.5452, 0.2173, 0.1826], ["O", 0.3225, 0.5498, 0.9917], ["O", 0.6907, 0.8093, 0.8746], ["O", 0.9127, 0.0256, 0.02], ["O", 0.5475, 0.9278, 0.1937], ["O", 0.7095, 0.0407, 0.0749], ["O", 0.4459, 0.6474, 0.1435], ["O", 0.5854, 0.8789, 0.4034], ["Si", 0.784, 0.7209, 0.824], ["O", 0.9555, 0.375, 0.9636], ["O", 0.2647, 0.5748, 0.5951], ["O", 0.5872, 0.4525, 0.7917], ["Si", 0.4441, 0.5997, 0.0188], ["Si", 0.3111, 0.0419, 0.4351], ["Nd", 0.0649, 0.6783, 0.1651], ["O", 0.3617, 0.3911, 0.4086], ["O", 0.6352, 0.4917, 0.2065], ["O", 0.0607, 0.0832, 0.1552], ["Si", 0.1772, 0.1194, 0.8719], ["O", 0.8624, 0.1568, 0.2328], ["O", 0.5404, 0.5074, 0.0138], ["O", 0.7848, 0.0854, 0.8652], ["O", 0.8428, 0.9404, 0.7135], ["Si", 0.8333, 0.6773, 0.3152]]}, "structure_after_r2scan": {"lattice_angstrom": [[11.993, 0.079, 0.334], [0.079, 11.948, 0.175], [0.334, 0.175, 12.302]], "sites_fractional": [["O", 0.5685, 0.3453, 0.1339], ["O", 0.158, 0.428, 0.902], ["O", 0.8962, 0.7594, 0.8542], ["O", 0.0578, 0.4864, 0.194], ["Si", 0.2585, 0.4558, 0.3565], ["O", 0.5309, 0.4423, 0.5902], ["O", 0.2756, 0.8124, 0.8943], ["Si", 0.7557, 0.1244, 0.3234], ["Si", 0.8282, 0.3468, 0.964], ["Si", 0.1485, 0.5773, 0.5458], ["O", 0.1906, 0.0775, 0.737], ["Si", 0.754, 0.0533, 0.7417], ["Si", 0.0417, 0.9868, 0.0537], ["O", 0.471, 0.8831, 0.8022], ["Si", 0.805, 0.845, 0.6169], ["O", 0.878, 0.6662, 0.195], ["Si", 0.7276, 0.4886, 0.786], ["Si", 0.6275, 0.5475, 0.3195], ["Si", 0.0923, 0.3266, 0.9633], ["Si", 0.0059, 0.7598, 0.4674], ["O", 0.9218, 0.7946, 0.5664], ["O", 0.6089, 0.43, 0.383], ["O", 0.7933, 0.2203, 0.0039], ["O", 0.0895, 0.0108, 0.5555], ["Si", 0.0905, 0.9889, 0.4263], ["Si", 0.204, 0.5495, 0.9259], ["O", 0.3008, 0.576, 0.3008], ["O", 0.8005, 0.8143, 0.3345], ["O", 0.7374, 0.6036, 0.3691], ["O", 0.3164, 0.1182, 0.888], ["O", 0.3899, 0.7064, 0.7255], ["Nd", 0.8992, 0.4702, 0.5386], ["O", 0.7529, 0.1593, 0.6594], ["O", 0.1591, 0.4915, 0.4431], ["O", 0.1154, 0.6301, 0.9897], ["O", 0.1241, 0.0053, 0.9416], ["Si", 0.3187, 0.5941, 0.7145], ["Si", 0.3901, 0.7753, 0.8392], ["O", 0.1476, 0.8631, 0.7052], ["O", 0.4334, 0.9815, 0.3836], ["O", 0.328, 0.1639, 0.4546], ["O", 0.6962, 0.0047, 0.3379], ["O", 0.0357, 0.8711, 0.3937], ["O", 0.3878, 0.7877, 0.2924], ["Si", 0.8059, 0.0869, 0.9892], ["O", 0.1232, 0.7037, 0.4959], ["O", 0.2207, 0.986, 0.384], ["O", 0.5116, 0.6159, 0.3322], ["O", 0.7907, 0.1539, 0.4433], ["O", 0.5377, 0.9704, 0.9733], ["O", 0.4645, 0.7013, 0.924], ["Si", 0.1779, 0.9778, 0.6481], ["Si", 0.6316, 0.4572, 0.0913], ["O", 0.9193, 0.2845, 0.558], ["O", 0.6659, 0.2082, 0.2705], ["O", 0.3876, 0.4831, 0.7489], ["O", 0.0267, 0.0886, 0.3678], ["O", 0.3061, 0.9899, 0.5801], ["O", 0.7475, 0.7527, 0.6966], ["O", 0.4717, 0.2752, 0.7291], ["Nd", 0.0866, 0.7948, 0.8727], ["Si", 0.4102, 0.2622, 0.4068], ["O", 0.9432, 0.665, 0.3962], ["Nd", 0.4192, 0.1008, 0.7394], ["O", 0.6224, 0.0152, 0.7704], ["O", 0.7991, 0.3851, 0.8422], ["O", 0.7546, 0.4293, 0.0414], ["O", 0.0222, 0.2687, 0.2495], ["O", 0.0434, 0.5381, 0.6194], ["O", 0.2139, 0.6085, 0.8042], ["O", 0.1464, 0.3112, 0.0801], ["O", 0.5184, 0.2558, 0.4812], ["O", 0.2175, 0.3682, 0.2706], ["Si", 0.4063, 0.6558, 0.2643], ["Si", 0.8024, 0.2271, 0.5507], ["Si", 0.4978, 0.407, 0.718], ["Si", 0.9974, 0.1368, 0.2491], ["O", 0.533, 0.1329, 0.1175], ["O", 0.4466, 0.237, 0.2828], ["Si", 0.4826, 0.8821, 0.3058], ["Si", 0.7004, 0.8826, 0.3949], ["O", 0.7328, 0.6033, 0.8554], ["Si", 0.5843, 0.9134, 0.8618], ["O", 0.7156, 0.3329, 0.5343], ["Si", 0.5795, 0.0099, 0.089], ["O", 0.0502, 0.8538, 0.0717], ["O", 0.7212, 0.8827, 0.5229], ["O", 0.1109, 0.2163, 0.8913], ["Si", 0.108, 0.3632, 0.1973], ["Si", 0.5922, 0.3663, 0.4999], ["O", 0.779, 0.5112, 0.6658], ["Si", 0.5561, 0.23, 0.2013], ["O", 0.3226, 0.5416, 0.9847], ["O", 0.6796, 0.8224, 0.8823], ["O", 0.9224, 0.0319, 0.0171], ["O", 0.5333, 0.9254, 0.1868], ["O", 0.7138, 0.0203, 0.0676], ["O", 0.4228, 0.65, 0.1344], ["O", 0.5827, 0.8264, 0.3729], ["Si", 0.7724, 0.7312, 0.8265], ["O", 0.9606, 0.3558, 0.9791], ["O", 0.2697, 0.5826, 0.5964], ["O", 0.5992, 0.4448, 0.7893], ["Si", 0.4387, 0.6018, 0.0123], ["Si", 0.3237, 0.0286, 0.4493], ["Nd", 0.0586, 0.6705, 0.1615], ["O", 0.3559, 0.3866, 0.4175], ["O", 0.654, 0.5351, 0.1922], ["O", 0.0674, 0.0656, 0.1558], ["Si", 0.1867, 0.1056, 0.8695], ["O", 0.8645, 0.1199, 0.2399], ["O", 0.5459, 0.5189, 0.012], ["O", 0.7977, 0.0725, 0.8595], ["O", 0.8281, 0.9563, 0.6837], ["Si", 0.8354, 0.6858, 0.3156]]}, "run_times": ["r²SCAN and HSE06 on the channel's crystal in our DFT code (4 atoms): 11 s on 16 vCPUs (Intel Xeon).", "melt, quench and vibrations of the glass with PET-MAD, 6 runs (115 atoms): 2,037 to 2,309 s each on 4 vCPUs (AMD EPYC).", "r²SCAN relaxation of the glass in our DFT code, 6 runs (115 atoms): 289 to 580 s each on 16 vCPUs (Intel Xeon).", "levels of the glass in our DFT code, once with HSE06 and twice with dielectric-dependent PBE0, 6 runs (115 atoms): 316 to 948 s each on 16 vCPUs (Intel Xeon).", "melt and quench of the insulator on the channel with PET-MAD, 10 runs (295 atoms): 845 to 1,666 s each on 16 vCPUs (AMD EPYC, Intel Xeon).", "r²SCAN relaxation of the stack in our DFT code, 10 runs (385 atoms): 523 to 1,460 s each on 16 vCPUs (Intel Xeon)."]}